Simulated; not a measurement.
{"formula": "Ti3RhAl2N", "space_group": "Fd-3m", "property": "electric field gradients and quadrupole couplings", "method": {"name": "r²SCAN", "program": "dft", "known_error": "In our tests on 74 crystals, 83 quadrupole couplings of various elements lay typically 10% from the measured ones, and within 25% four times in five, though small ones can be far off."}, "notes": ["The gradients are for atoms at rest. Vzz is the tensor's principal value of largest size. A coupling is the size of eQVzz/h, for the isotope's tabulated quadrupole moment Q (Stone, IAEA, INDC(NDS)-0833, 2021)."], "caution": "Some of these results are doubtful; see the notes after them.", "values": {"sites": {"Ti": {"Vzz_1e21_V_per_m2": -1.81, "asymmetry": 0.98, "isotope": "49Ti", "quadrupole_coupling_size_MHz": 10.8, "highest_NQR_line_MHz": 2.08}, "Rh": {"Vzz_1e21_V_per_m2": 3.87, "asymmetry": 0.0}, "Al": {"Vzz_1e21_V_per_m2": 0.31, "asymmetry": 0.0, "Vzz_axis": "along ⟨111⟩", "isotope": "27Al", "quadrupole_coupling_size_MHz": 1.1, "highest_NQR_line_MHz": 0.331}, "N": {"Vzz_1e21_V_per_m2": -0.44, "asymmetry": 0.0, "isotope": "14N", "quadrupole_coupling_size_MHz": 0.218, "highest_NQR_line_MHz": 0.164}}}, "structure": {"origin_choice": 2, "cell": {"a": 11.47}, "sites": [["Ti", "48f", 0.442, 0.125, 0.125], ["Rh", "16c", 0, 0, 0], ["Al", "32e", 0.2094, 0.2094, 0.2094], ["N", "16d", 0.5, 0.5, 0.5]], "relaxed_in": "r²SCAN", "starting_structure": "a guess, made by putting other elements into another crystal's structure, and relaxing or resizing it with learned potentials"}, "ground_state": {"method": "r²SCAN", "program": "dft", "energy_above_hull_meV_per_atom": 0, "magnetic_order": "none"}, "notes_on_the_results": {"notes": ["Among the atoms of Al, Vzz lies along 4 different directions.", "By Löwdin's projections, Al's p orbital along the axis of Vzz holds 0.81 electrons, and the two across it 0.86 each on average. These counts move charge from anions to cations, so they compare only between sites with like neighbours, and to about 0.03 electron. In our tests an imbalance of under 0.2 electron followed the gradient poorly.", "At Ti, Rh and N, a coarser mesh of k-points may change the gradient by up to a quarter, or by 0.04 × 10²¹ V/m² where it is small.", "Where the asymmetry is near 1, Vzz's sign and axis say little."]}, "run_times": {"this_property": ["r²SCAN single point with electric field gradients (28 atoms, 7×7×7 k-mesh): 10 s on 16 vCPUs (AMD EPYC).", "r²SCAN single point with electric field gradients (28 atoms, 5×5×5 k-mesh): 17 s on 4 vCPUs (Intel Xeon).", "r²SCAN single point (28 atoms, 6×6×6 k-mesh): 44 s on 4 vCPUs (Intel Xeon).", "Together these used 6.7 vCPU-minutes."]}}